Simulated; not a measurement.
{"formula": "Al4Sb3As", "space_group": "P-43m", "property": "point defect", "of": {"defect": "Sb on Al's site"}, "method": {"name": "r²SCAN+rVV10 supercell at one k-point, searched from several starting structures in PBEsol, corrected for its size, and set against HSE06's band edges, with the energies of the states that are stable or nearly so from a larger supercell of 96 atoms", "program": "VASP 6.6.1, with our DFT code for the band edges and the permittivity, and pydefect 0.10.1 for the correction", "known_error": "This sort of defect wasn't checked systematically, but donors' levels deeper than 0.1 eV were 0.4 eV from measured ones on average, and anion vacancies' 0.6 eV; formation energies were 0.5 eV off for Schottky and Frenkel pairs, nearly all in halides, and a like calculation of neutral oxygen vacancies was 0.8 eV off; those tests had no larger supercell."}, "notes": ["Charges from +2 to 0 were calculated, in a supercell of 48 atoms whose images lie 10.5 Å apart. There, at one mean-value k-point, away from Γ, VASP relaxed nine defect structures with PBEsol, and then, with r²SCAN+rVV10, the best at each charge that the defect held. A relaxation stops, often at its first step in the second functional, once it is predicted to gain under 4 meV more in the first or 8 meV in the second, and that gain is counted. One that runs out of steps may have up to 50 meV left. The size correction (after Kumagai and Oba) uses a static permittivity of 11.3.", "Only the nearest neighbours are listed, so longer bonds may be left out.", "The remaining notes are on the crystal's structure and ground state.", "Without spin–orbit coupling, a narrow gap in r²SCAN+rVV10 of a compound of Sb, Te, Hg or Tl can be too wide as well as too narrow.", "With spin–orbit coupling a gap in r²SCAN+rVV10 is usually too narrow, so it needn't be nearer the real one than the gap without."], "caution": "Some of these results are doubtful; see the notes after them.", "values": {"host_band_gap_eV": 1.42, "stable_charges": [2, 1, 0], "further_charges_may_be_stable": true, "transition_levels": [{"charges": "+2/+1", "above_valence_band_eV": 0.43, "below_conduction_band_eV": 0.99}, {"charges": "+1/0", "above_valence_band_eV": 0.86, "below_conduction_band_eV": 0.56}], "formation_energy_with_fermi_level_at_valence_band_top_eV": {"+2": 0.36, "+1": 0.78, "0": 1.64}, "formation_energy_with_fermi_level_in_mid_gap_eV": 1.49, "growth_for_these_energies": {"favours_the_defect": "most", "chemical_potentials_from_elements_at_0_K_eV": {"Sb": 0.0, "Al": -0.47}, "in_equilibrium_with": ["the phases into which the crystal would decompose, in its place", "elemental Sb", "solid AlAs from the Materials Project"]}, "opposite_growth": {"chemical_potentials_from_elements_at_0_K_eV": {"Sb": -0.47, "Al": 0.0}, "in_equilibrium_with": ["the phases into which the crystal would decompose, in its place", "elemental Al", "solid AlAs from the Materials Project"], "adds_to_formation_energy_eV": 0.95}, "unpaired_electrons": {"+2": 0, "+1": 1, "0": 0}, "capture_of_a_carrier": {"charge_before": 0, "captures": "hole", "zero_phonon_line_eV": 0.86, "relaxation_energy_eV": 0.11, "mean_phonon_energy_meV": 27, "huang_rhys_factor": 4.0, "classical_barrier_to_nonradiative_capture_eV": 1.35, "emission_peak_if_radiative_eV": 0.75, "emission_width_at_300_K_eV": 0.18}}, "structure": {"cell": {"a": 6.035}, "sites": [["Al", "4e", 0.2402, 0.2402, 0.2402], ["Sb", "3c", 0, 0.5, 0.5], ["As", "1a", 0, 0, 0]], "relaxed_in": "r²SCAN+rVV10", "starting_structure": "an ordered model of a disordered alloy, made by putting other elements into a structure from the Materials Project or the Crystallography Open Database and relaxing it with the learned potential PET-OMat"}, "ground_state": {"method": "r²SCAN+rVV10", "program": "our DFT code", "energy_above_hull_meV_per_atom": 25, "magnetic_order": "none"}, "notes_on_the_results": {"notes": ["Aligned by the mean electrostatic potential, HSE06's valence-band top lies 0.21 eV below r²SCAN+rVV10's, and its conduction-band bottom 0.08 eV above r²SCAN+rVV10's, whose gap is 1.13 eV with the supercell's settings. These values leave out spin–orbit coupling, which narrows the ground state's gap by 0.18 eV. Unless it is said below, a deep level stays put while those edges move, so its depth changes by that edge's shift.", "With r²SCAN+rVV10, VASP also relaxed the states that are stable or nearly so in a larger supercell, of 96 atoms whose images lie 14.8 Å apart, and corrected them likewise. That changed their energies by −0.02 eV at +2, −0.01 eV at +1 and +0.03 eV at 0. The results include those changes, while the structures, the relaxation that follows a capture and any other state's energy are the first cell's. Counting from the valence-band top, the first cell alone gave (+2/+1) at 0.42 eV; (+1/0) at 0.82 eV.", "At a charge of +2, it has 1 As at 2.68 Å and 3 Sb at 2.82 Å, where Al had 1 As at 2.51 Å and 3 Sb at 2.65 Å. At a charge of +1, with one unpaired electron and 46% of the atoms' spin on one As and one Sb, it has 1 As at 2.80 Å and 3 Sb at 2.85 Å, where Al had 1 As at 2.51 Å and 3 Sb at 2.65 Å. At a charge of 0, it has 3 Sb at 2.87 Å and 1 As at 2.90 Å, where Al had 1 As at 2.51 Å and 3 Sb at 2.65 Å.", "These energies put the crystal 25 meV per atom above its competing phases of other formulas, which is within the functional's error, so it is taken as level with them, which narrows the chemical potentials' range or fixes them.", "At a charge of 0 the defect can capture a hole from the valence-band top, which frees 0.86 eV. The atoms then move, by 2.7 amu^½ Å in mass-weighted distance, and give 0.11 eV to phonons, so the emission peaks at 0.75 eV. Of that relaxation, 0.02 eV is the correction for the cell's size, mostly for the ions' polarisation beyond it. The motion and its forces are only those within the cell. By the forces that set off that motion, the phonons' mean energy is 27 meV, and so the Huang–Rhys factor is 4.0. That makes the band 0.12 eV wide at half its height in the cold, and 0.18 eV at 300 K. The two states' parabolas cross 1.3 eV up, which is the classical barrier to capture without light. Any error in HSE06's gap passes into these energies. Stiff modes rule the phonons' mean energy, so the Huang–Rhys factor is a lower bound. In our tests in GaN, this method's emission peaks were 0.15 to 0.9 eV too low.", "No run was made at a negative charge, since the search stops where PBEsol shows no level of the defect's own for more electrons, so such a state isn't ruled out."]}, "run_times": {"this_property": ["Our DFT code, r²SCAN single point, 2 runs (8 atoms): 6 s (54 k-points) and 7 s (256 k-points) on 4 vCPUs (AMD EPYC).", "Our DFT code, r²SCAN single point with band energies, 3 runs (8 atoms): from 5 s (54 k-points, bands at 4 k-points) to 6 s (5×5×5 k-mesh, bands at 4 k-points) on 4 vCPUs (AMD EPYC), summing to 17 s.", "Our DFT code, HSE06 single point with band energies (8 atoms, 5×5×5 k-mesh, bands at 1 k-point): 32 s on 16 vCPUs (AMD EPYC).", "Our DFT code, r²SCAN DFPT Γ-point phonons, permittivity and Born charges with their ground state (8 atoms, 5×5×5 k-mesh, 5×5×5 k-mesh for the density and further k-points of its own for the field's response): 25 s on 16 vCPUs (AMD EPYC).", "pydefect, finite-size charge corrections, 10 runs: 2 s each on 4 vCPUs, summing to 20 s.", "Its runs, timed or not, include those on the perfect crystal, and any on an element, but not those behind its hull of competing phases."]}}